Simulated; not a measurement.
{"fragment": "Rh(acac)3", "formula": "RhC15H21O6", "covered_by": "H*, 12 in the cell, or 7.6 a nm²", "abbreviations": {"acac": "acetylacetonate, C5H7O2"}, "face": "Rh(111)", "about": "Part of a network of reactions for the thermal atomic layer deposition of Rh on itself. The slab was cut from the crystal at rev-vdW-DF2's lattice (a = 3.811 Å), and is 6.6 Å thick, with its lowest 50% of atoms held. In rev-vdW-DF2's tests of this slab with Cl, CO and an adatom, a finer k-mesh than the energies' moved an energy of adsorption by up to 0.01 eV (0.6%), a wider cell (where the site was the same) by 0.04 eV (2.1%), and more held layers by 0.06 eV (3.0%), where the percentages are of those energies' mean size. The clean slab has no moment in rev-vdW-DF2, but r²SCAN+rVV10 has a magnetic state that is 3 meV an atom lower, which isn't used.", "method": "Plane-wave PAW DFT in our DFT code. rev-vdW-DF2 made the structures and vibrations, from starts that learned potentials proposed, and r²SCAN+rVV10, optB88-vdW and RPBE are single points on those structures. optB88-vdW is close kin to rev-vdW-DF2, so their agreement shows little. RPBE has no dispersion, so it binds large fragments too weakly, to the slab and to each other. A star marks what is adsorbed. Energies are electronic, with no zero-point energy unless they say so. PET-MAD ran with D3 dispersion. The slab is Rh100, with its lowest 50 atoms held, in a cell of 1.57 nm² by 27.5 Å, with a dipole correction. Its k-mesh is 2×2 shifted for structures and 3×3 for energies, which are extrapolated from a Gaussian smearing of 0.2 eV. Each energy had a search for lower electronic states. rev-vdW-DF2's also tested for a magnet, and the other methods have spin only where it found one. In a bond or a structure the slab's atoms are marked (s) and the layer's (l), and z is from the slab's highest atom under the layer alone. Atoms count as bonded within 1.22 times the sum of their covalent radii plus 0.1 Å, and hollows of different stacking aren't told apart. Wavenumbers are with the slab held still, so by the reduced mass the stretch of a bond to one of its atoms is too low, by up to about half where that atom is much the lighter. The layer is held still too, so the stretch of a heavy atom's bond to one of its light atoms can be several times too low. The layer's copies are spectators, and whatever the equation names is added to them. Every structure has that same count, which stay whole on the slab but are arranged anew, and its energy is taken against the layer alone, as its own search arranged it, which needn't be the lowest way. What is added can squeeze the spectators into the rest of a small cell, which can cost more than on a wide face at this coverage. Only a metal atom that is added, bare or in a complex, may bond to spectators, and not if one of its ligands is their like. Any other bond to one counts as another species, and so as another step. Whether such a layer would form, or last at a process's temperature, isn't tested here.", "the_layer_alone_in_rev-vdW-DF2": {"copies_by_their_bonds": {"H to 3 Rh": 12}}, "known_errors": ["Against 9 binding energies of H, O and small molecules on Ru, Rh and Ir, derived from measurements, the mean absolute error was 0.33 eV (29% of the mean size) in rev-vdW-DF2, 0.49 (43%) in r²SCAN+rVV10, 0.33 (29%) in optB88-vdW and 0.29 (25%) in RPBE. In rev-vdW-DF2, all of them were too strong. RPBE's error is mostly that of NH₃ and two alkanes, which it binds too weakly or not at all. In rev-vdW-DF2, 7 differences between them of over 0.2 eV (0.61 on average) were 25% off, and 100% had the right sign. So rev-vdW-DF2 missed our pass mark (0.2 eV and 25%, with differences under 50% off and 85% right in sign). Trends between faces are barely tested. No measured case had a halogen, a precursor or a large ligand, or was on Mo or a compound.", "In all 26 whole reactions that were checked against tabulated enthalpies (of metal halides, carbonyls and RuO₄), all four methods put the way from the gaseous precursor to the film too far uphill, by a mean 1.6 to 1.9 eV a molecule (47% to 57% of the mean size). Their spread doesn't show this error, and how it's shared among the steps is unknown.", "That check is of clean faces. Among spectators only two values were checked, water's binding among O on Ru and CO's barrier to burning among O on Rh (with 0.44 of a layer, against the measured 0.5), and the mean absolute error was 0.18 eV (20% of the mean size) in rev-vdW-DF2, 0.33 (37%) in r²SCAN+rVV10, 0.18 (21%) in optB88-vdW and 0.27 (30%) in RPBE. These are too few for a pass.", "A lower arrangement may exist. A fragment that is no step's reactant has seldom had such a start.", "Of 161 random states and tops on covered faces, a search twice as long from another seed found one lower by over 0.1 eV for 29 (18%), by 1.12 eV at most, and only a higher one for 25. It found one for 1 of the 2 that had none.", "In 14 random cases with no spin in the narrower cells, VASP's r²SCAN+rVV10 gave the saddles' heights over their two ends within 0.008 eV of this program's on average (1.0% of their mean size), and 0.04 eV at worst."], "search": "The learned potential PET-MAD relaxed 56 starts, and then 64 changes to the lowest. The starts brought the free molecule down onto the layer or into a hole in it, or took its poses from the clean face, so a lower form may lie behind a barrier. Another learned potential relaxed the lowest again. DFT relaxed 4 of the proposed structures.", "reaction": "Rh(acac)3(g) → Rh(acac)3*", "its_energy_eV": {"covered": {"rev-vdW-DF2": -2.21, "r²SCAN+rVV10": -3.07, "optB88-vdW": -2.3, "RPBE": 1.92, "range": "4.99 eV, 210% of their mean size (0.86 eV without RPBE)", "signs": "differ, but only by RPBE's"}, "clean": {"rev-vdW-DF2": -2.44, "r²SCAN+rVV10": -3.27, "optB88-vdW": -2.52, "RPBE": 1.55}}, "rise_from_the_clean_face_eV": {"rev-vdW-DF2": 0.23, "r²SCAN+rVV10": 0.2, "optB88-vdW": 0.22, "RPBE": 0.37, "range": "0.17 eV, 67% of their mean size (0.03 eV without RPBE)", "signs": "agree"}, "in_rev-vdW-DF2": {"bonded": "C to 1 Rh (×5); O to 1 Rh (×3)", "bonded_on_the_clean_face": "C to 1 Rh (×5); O to 1 Rh (×3)", "bonds_to_the_slab_Å": {"C8–Rh(s)": [2.2], "C10–Rh(s)": [2.18], "O15–Rh(s)": [2.03], "C34–Rh(s)": [2.17], "O35–Rh(s)": [2.08], "C36–Rh(s)": [2.16], "C38–Rh(s)": [2.19], "O43–Rh(s)": [2.17]}, "own_bonds_Å": {"C2–C6": 1.5, "Rh1–O7": 2.03, "C6–O7": 1.27, "C6–C8": 1.45, "C8–C10": 1.49, "C10–C11": 1.52, "Rh1–O15": 2.07, "C10–O15": 1.41, "C16–C20": 1.51, "Rh1–O21": 2.01, "C20–O21": 1.28, "C20–C22": 1.4, "C22–C24": 1.41, "C24–C25": 1.51, "Rh1–O29": 2.01, "C24–O29": 1.28, "C30–C34": 1.52, "Rh1–O35": 2.05, "C34–O35": 1.41, "C34–C36": 1.47, "C36–C38": 1.44, "C38–C39": 1.51, "Rh1–O43": 2.07, "C38–O43": 1.38}, "bader_charge_e": -0.66, "bader_charges_e": {"Rh1": 1.36, "C2": 0.01, "C6": 0.78, "O7": -1.05, "C8": -0.12, "C10": 0.42, "C11": 0.03, "O15": -0.95, "C16": 0.02, "C20": 0.72, "O21": -1.05, "C22": -0.05, "C24": 0.76, "C25": 0.02, "O29": -1.04, "C30": 0.03, "C34": 0.43, "O35": -0.96, "C36": -0.07, "C38": 0.48, "C39": 0.02, "O43": -0.97}, "work_function_eV": {"the_layer_alone": 5.48, "with_it": 3.97}, "wavenumbers_cm-1": "31 53 56 62 75 79 81 96 102 107 115 121 159 167 176 186 194 199 212 229 236 246 250 254 260 261 267 271 274 296 313 320 333 376 382 392 429 430 434 450 466 476 507 540 541 555 586 595 625 631 651 659 676 681 766 796 799 814 816 868 905 926 928 937 939 983 988 990 1003 1003 1007 1010 1012 1017 1018 1040 1055 1133 1156 1172 1184 1188 1225 1255 1320 1334 1336 1338 1343 1346 1347 1380 1384 1397 1400 1411 1415 1416 1417 1418 1419 1421 1426 1431 1453 1462 1507 1541 2843 2853 2911 2924 2936 2938 2951 2954 2986 3004 3007 3009 3012 3017 3025 3027 3034 3045 3053 3053 3111", "to_the_nearest_spectators_Å": ["H13–H(l) 2.38", "H9–H(l) 2.43", "H33–H(l) 2.47"], "structure_Å": "Rh1 0.00 0.00 3.10; C2 -3.94 1.28 3.58; H3 -4.55 2.10 3.16; H4 -4.04 1.23 4.67; H5 -4.32 0.34 3.16; C6 -2.49 1.42 3.21; O7 -1.67 0.78 3.95; C8 -2.10 2.30 2.12; H9 -2.80 3.15 2.12; C10 -0.68 2.76 2.05; C11 -0.21 3.74 3.11; H12 0.80 4.11 2.88; H13 -0.89 4.59 3.19; H14 -0.17 3.21 4.08; O15 0.23 1.69 1.93; C16 0.37 -2.77 6.34; H17 1.06 -2.84 7.19; H18 0.44 -3.69 5.73; H19 -0.66 -2.72 6.72; C20 0.64 -1.57 5.48; O21 -0.13 -1.49 4.45; C22 1.66 -0.67 5.84; H23 2.24 -0.92 6.72; C24 1.99 0.52 5.17; C25 3.14 1.36 5.66; H26 2.80 2.40 5.79; H27 3.55 0.99 6.61; H28 3.93 1.37 4.90; O29 1.41 1.00 4.14; C30 -2.54 -2.76 3.12; H31 -2.65 -3.85 3.18; H32 -2.23 -2.37 4.10; H33 -3.51 -2.32 2.85; C34 -1.49 -2.38 2.09; O35 -1.37 -0.98 1.94; C36 -0.20 -3.08 2.14; H37 -0.26 -4.09 2.55; C38 1.13 -2.51 2.14; C39 2.25 -3.28 2.79; H40 2.07 -4.37 2.76; H41 3.22 -3.06 2.31; H42 2.33 -2.95 3.84; O43 1.40 -1.16 2.12; Rh(s) -2.27 1.55 0.06; Rh(s) -0.81 3.77 0.12; Rh(s) 0.50 1.52 -0.07; Rh(s) -2.13 -3.06 0.13; Rh(s) -0.90 -0.76 -0.07; Rh(s) 0.55 -3.13 0.11; Rh(s) 1.83 -0.80 0.02; H(l) -0.86 5.41 0.96; H(l) -4.94 3.06 0.95; H(l) -4.90 -1.55 0.96"}, "run_times": ["a search for a fragment's layers with the learned potential PET-MAD (137 atoms): 1,607 s on 16 vCPUs (AMD EPYC).", "anneals by molecular dynamics, and relaxations with a learned potential, and not DFT (112 atoms): 58 s on one shared H100.", "relaxations with a learned potential, and not DFT, 2 runs (112 to 155 atoms): 1 to 2 s each on one shared H100.", "rev-vdW-DF2 relaxation of a slab in our DFT code, 8 runs (112 to 155 atoms): 64 to 875 s each on 16 vCPUs (AMD EPYC, Intel Xeon).", "rev-vdW-DF2 single point on a slab in our DFT code, with a search for lower electronic states, 4 runs (112 to 155 atoms): 44 to 1,011 s each on 16 vCPUs (AMD EPYC).", "a search for a fragment's poses with the learned potential PET-MAD (143 atoms): 920 s on 16 vCPUs (AMD EPYC).", "a search for a fragment's poses among spectators with the learned potential PET-MAD, 2 runs (155 atoms): 659 to 788 s each on 16 vCPUs (AMD EPYC).", "r²SCAN+rVV10 single point on a slab in our DFT code, with a search for lower electronic states, 2 runs (112 to 155 atoms): 355 to 457 s each on 16 vCPUs (AMD EPYC).", "optB88-vdW single point on a slab in our DFT code, with a search for lower electronic states, 2 runs (112 to 155 atoms): 88 to 122 s each on 16 vCPUs (AMD EPYC).", "RPBE single point on a slab in our DFT code, with a search for lower electronic states, 2 runs (112 to 155 atoms): 94 to 138 s each on 16 vCPUs (AMD EPYC).", "rev-vdW-DF2 force constants of an adsorbate by finite differences in our DFT code, 8 runs (155 atoms): 1,116 to 1,899 s each on 16 vCPUs (AMD EPYC)."]}